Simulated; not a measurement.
{"property": "capture of carriers at a defect's level", "host": "bixbyite In₂O₃", "formula": "In2O3", "space_group": "Ia-3", "defect": "Hf on a site of In next to N on a site of O", "symbol": "Hf_In–N_O", "level": "(+3/+2)", "lies_on": "site 2 of In's 2 kinds (6 O at a mean 2.19 Å in the crystal)", "series": ["Capture at the levels of Hf_In–N_O in bixbyite In₂O₃", "Capture at the (+3/+2) level of Hf_In in bixbyite In₂O₃, alone and with a neighbouring defect", "Capture at the (+3/+2) level of N_O in bixbyite In₂O₃, alone and with a neighbouring defect"], "method": "Every value is calculated by DFT, and not measured, in our plane-wave PAW DFT code. Each is under its method's name: the screened hybrid HSE06; DD-r²SCAN, which is r²SCAN with a share of 1/ε∞ = 0.232 of unscreened exact exchange; the middle-range hybrid HISS; or plain r²SCAN, whose gap is too narrow. The cell has 160 sites, on r²SCAN's lattice, with one mean-value k-point and smooth cutoffs centred on 510 eV (HSE06 and HISS) and 540 eV (DD-r²SCAN and r²SCAN). Each charge's start came from a search of many sites, shapes and spins in r²SCAN and HSE06, on an earlier build. HSE06 relaxed those starts. To find two states that a downhill path joins, one charge's structure is then given the other charge and relaxed. Each method relaxed both states at those spins, and followed each along the line through the minima, with closed shells kept unpolarised. Lower electronic states were searched for at both minima's structures, and not at the other points. The points take a looser SCF tolerance than the default, which moved a test's energy by under 0.2 meV. Where the carrier leaves its orbital on the defect, the difference of the two curves is extended as a straight line. Levels have Kumagai and Oba's correction (Phys. Rev. B 89, 195205), and count from that method's own band edges. The ions beyond the cell are added, as a second vibration that a point charge displaces, to the relaxation energies, Huang–Rhys factors, light, barriers and cross-sections. Cross-sections follow Alkauskas, Yan and Van de Walle (Phys. Rev. B 90, 075202), on each method's anharmonic curves. All take HSE06's electron–phonon coupling with the bands within 26 meV of the edge, uncorrected for the cell's charge, and a point charge's Sommerfeld factor at HSE06's harmonic mean mass. That analysis is by our own code. There is no spin–orbit coupling, dispersion term, vibrational entropy or narrowing of the gap by vibrations.", "lab_check": {"result": "This kind missed most of the marks that were set before it was compared with measurements. Only its levels passed. The figures are HSE06's, mostly for Si, Ge and GaN, and no gate oxide or silicon nitride was checked.", "levels": "Passed in HSE06 and DD-r²SCAN, and missed in the other two. 55 of 57 were found, and missed by 0.13 eV on average (10% of the gap), and by up to 0.67. DD-r²SCAN's missed by 0.13, HISS's by 0.18 and r²SCAN's by 0.28. Differences within a host missed by 0.14 eV, which is 90% of their mean size, though those over 0.2 eV had the right sign in 93% of pairs. The only three in oxides (Ga₂O₃ and ZnO) were all about 0.4 eV too shallow (34 to 71% of their depth). HSE06's gaps of GaN and AlN are 8% too narrow, and the other hybrids' 5 to 16% too wide. Oxides' gaps may be further off.", "relaxation_energies": "Missed. 20 were too large by 0.17 eV on average (53% of the measured mean), as an offset and not a factor, and the other hybrids' were larger still. In GaN about 0.07 eV of that comes from how the measured ones are defined. Changes within a host were good to 28%, and those over 0.1 eV had the right sign in 96% of pairs. Ten phonon energies were 37% too low, largely as they leave out the ions beyond the cell.", "light": "Missed. All 16 energies were too low, by 0.45 eV on average (17%; DD-r²SCAN's missed by 12% and HISS's by 11%) and by up to 1.3 in ZnO, though changes over 0.2 eV within a host all had the right sign. Ten widths in GaN were within 11% on average, but their order was unreliable.", "cross_sections": "Missed badly. 30 of 44 got a value. The 16 that release under three times their relaxation energy were off by a median factor of 10, and by up to 10⁵. The other 14 were off by a median factor of about 6,000, and by up to 10¹⁰ or more, nearly all too low, as were all 7 at attractive centres.", "barriers": "Missed. The cross-sections' own had a value for only 11, which missed by 0.02 eV on average, or as much as their size. Of the 16 classical barriers on the curves, 8 were under 0.1 eV, and the rest were 0.12 to 2.3 eV. So a high barrier or a small cross-section here doesn't show that the real capture is slow."}, "known_error": "A random sample, of 69 levels of 25 defects, was repeated in HSE06 in a cell about twice as large, at one k-point. In gaps over 2 eV the levels moved by 0.3% of the gap on average, the relaxation energies by 1.5% of their mean and the barriers by 5% of theirs. In narrower gaps those were 1.3%, 7% and 27%, the last mostly in a few cases. Cross-sections typically moved under twofold, but at worst by over 10⁵ (in Ge). By the later, fuller set of those repeats, about one in nine distances between the minima, and one in seven Huang–Rhys factors, moved by 10% or more. Searching 26 crossings in all coordinates changed their barriers by about 20% of their mean, and lowered 5 by over 0.1 eV. In a small cell, VASP's HSE06 repeated 172 sums of the two relaxation energies to 0.3% of their mean in the wider gaps, and to 0.5% in the narrower. In one more it ended in another electronic state, and was 55% higher. A barrier that rests on an extended curve is rough. Searching 61 defects again, with three times the random moves, found a lower state at 7 of their 183 stable charges (4%).", "definitions": "Q is the mass-weighted distance along the straight line from the higher charge's minimum (x = 0) to the lower's (x = 1). A charge's relaxation energy is its energy at the other's structure above its own minimum. Its phonon energy is from the cell's curvature along Q about that minimum, and its Huang–Rhys factor counts the phonons in its relaxation. A barrier on the curves is the least classical energy at which the two states meet, with the carrier at its band's edge. Tunnelling or a crossing off the line can make a real activation energy far lower, and a repulsive centre's field adds to it. Marcus's is (released − λ)²/4λ, for the mean relaxation energy λ, where the two are within twofold. A capture is inverted if it releases more than the final charge's relaxation energy. Light's energies are vertical ones, between the level and that band's edge. They're given where they lie in the gap and both charges keep the carrier on the defect, and don't show that it glows. A width is at half height, for a Gaussian. It takes one vibration along the line for all those in the cell, and so is narrower than they would give wherever soft and stiff ones both take part. A cross-section is for direct capture by many phonons alone, into one final structure, and is the coefficient over √(3kT/m), with the density-of-states mass. It leaves out capture through excited or hydrogen-like states, other vibrations, Auger capture and light, so a real one can be far larger. The carrier is taken to be in its band, though many oxides trap holes by themselves. A host's atom between the sites, with an empty site beside it, has sometimes just swung aside by about 1 Å, with its bonds whole. A small v is a vacancy.", "notes_with_values_in_HSE06_unless_they_name_another_method": ["In this host HSE06 traps a hole with no defect, about 0.12 eV from its band's edge. So a defect binds one only by as much as its level is deeper than that.", "Some of these results are doubtful; see the notes after them."], "band_gap_eV": {"HSE06": 2.6, "DD-r²SCAN": 3.52, "HISS": 3.55, "r²SCAN": 1.67}, "level_above_valence_band_eV": {"HSE06": 0.89, "DD-r²SCAN": 1.4, "HISS": 1.45, "r²SCAN": 0.12}, "distance_between_the_minima_u½Å": {"HSE06": 3.42, "DD-r²SCAN": 3.51, "HISS": 3.73, "r²SCAN": 2.98}, "longest_move_of_an_atom_Å": {"HSE06": 0.2, "DD-r²SCAN": 0.22, "HISS": 0.25, "r²SCAN": 0.14}, "part_of_each_relaxation_energy_from_ions_beyond_the_cell_eV": 0.22, "states": [{"charge": 3, "net_spin_μB": 1, "structure_in_HSE06": "One Hf lies 0.31 Å from a 6-fold site of In, with 5 O at 2.05 to 2.11 Å and 1 N at 2.11 Å. One N lies 0.77 Å from a 4-fold site of O, with 1 O at 1.36 Å, 1 Hf at 2.11 Å and 1 In at 2.36 Å. Those two atoms are 2.11 Å apart. Of the host's other atoms, these have drawn apart: O–In from 2.23 to 3.20 Å.", "relaxation_is_a_rough_one_from_an_extended_curve_in": "r²SCAN", "relaxation_energy_eV": {"HSE06": 1.15, "DD-r²SCAN": 1.25, "HISS": 1.34, "r²SCAN": 0.89}, "phonon_energy_meV": {"HSE06": 28, "DD-r²SCAN": 28, "HISS": 27, "r²SCAN": 29}, "Huang_Rhys_factor": {"HSE06": 37.0, "DD-r²SCAN": 40.0, "HISS": 44.0, "r²SCAN": 27.0}}, {"charge": 2, "net_spin_μB": 0, "structure_in_HSE06": "One Hf lies on a 6-fold site of In, with 1 N at 2.07 Å and 5 O at 2.07 to 2.11 Å. One N lies 0.67 Å from a 4-fold site of O, with 1 O at 1.52 Å, 1 Hf at 2.07 Å and 2 In at 2.28 to 2.29 Å. Those two atoms are 2.07 Å apart. Of the host's other atoms, these have drawn apart: O–In from 2.23 to 3.17 Å.", "relaxation_energy_eV": {"HSE06": 1.32, "DD-r²SCAN": 1.39, "HISS": 1.48, "r²SCAN": 1.13}, "phonon_energy_meV": {"HSE06": 29, "DD-r²SCAN": 30, "HISS": 30, "r²SCAN": 29}, "Huang_Rhys_factor": {"HSE06": 41.0, "DD-r²SCAN": 43.0, "HISS": 46.0, "r²SCAN": 34.0}}], "electron_capture": {"reaction": "Hf_In–N_O(+3) + e⁻ → Hf_In–N_O(+2)", "centre": "attractive", "energy_released_eV": {"HSE06": 1.71, "DD-r²SCAN": 2.12, "HISS": 2.1, "r²SCAN": 1.55}, "barrier_rests_on_an_extended_curve_in": "r²SCAN", "barrier_on_the_curves_eV": {"HSE06": 0.03, "HISS": 0.07, "r²SCAN": 0.04}, "Marcus's_barrier_eV": {"HSE06": 0.05, "DD-r²SCAN": 0.12, "HISS": 0.08, "r²SCAN": 0.07}, "emitted_light_eV": {"HSE06": 0.39, "DD-r²SCAN": 0.72, "HISS": 0.61, "r²SCAN": 0.42}, "its_width_at_0_K_eV": {"DD-r²SCAN": 0.51}, "absorbed_light_that_frees_the_carrier_eV": {"DD-r²SCAN": 3.36, "HISS": 3.44}, "doubts_on_the_cross_section": "An attractive centre often captures much faster through its hydrogen-like states.", "direct_multiphonon_cross_section_at_300_K_cm²": {"HSE06": 6.2e-15, "DD-r²SCAN": 8.8e-16, "HISS": 2.3e-15, "r²SCAN": 3.9e-15}, "its_range_among_the_hybrids_in_decades": 0.8, "in_HSE06": {"coupling_eV_per_u½Å": 0.0068, "coupling_taken_at": "Hf_In–N_O(+2)", "Sommerfeld_factor_at_300_K": 22.0, "coefficient_at_300_K_cm³_per_s": 1.5e-07, "cross_section_cm²": {"150 K": 9.3e-15, "450 K": 4.7e-15}, "its_activation_energy_near_300_K_eV": -0.02}}, "hole_capture": {"reaction": "Hf_In–N_O(+2) + h⁺ → Hf_In–N_O(+3)", "centre": "repulsive", "energy_released_eV": {"HSE06": 0.89, "DD-r²SCAN": 1.4, "HISS": 1.45, "r²SCAN": 0.12}, "barrier_on_the_curves_eV": {"HSE06": 0.02, "DD-r²SCAN": 0.01, "HISS": 0.0}, "Marcus's_barrier_eV": {"HSE06": 0.02, "DD-r²SCAN": 0.0, "HISS": 0.0, "r²SCAN": 0.19}, "emitted_light_eV": {"DD-r²SCAN": 0.16, "HISS": 0.1}, "absorbed_light_that_frees_the_carrier_eV": {"HSE06": 2.21, "DD-r²SCAN": 2.8, "HISS": 2.93, "r²SCAN": 1.25}, "doubts_on_the_cross_section": "A point charge overstates the repulsion of so heavy or weakly screened a carrier.", "direct_multiphonon_cross_section_at_300_K_cm²": {"HSE06": "under 1e-24", "DD-r²SCAN": "under 1e-24", "HISS": "under 1e-24", "r²SCAN": "under 1e-24"}, "in_HSE06": {"coupling_eV_per_u½Å": 0.006, "coupling_taken_at": "Hf_In–N_O(+3)", "Sommerfeld_factor_at_300_K": 2.3e-10}}, "agreement_between_methods": {"the_level_lies": {"in the gap's lower half": "HSE06, DD-r²SCAN, HISS and r²SCAN"}, "the_lower_barrier_on_the_curves_is": {"neither, within 0.05 eV or both too high": "HSE06", "the hole's": "DD-r²SCAN and HISS", "the electron's": "r²SCAN"}, "the_electron's_capture_is": {"inverted": "HSE06, DD-r²SCAN, HISS and r²SCAN"}, "the_hole's_capture_is": {"not inverted": "HSE06 and r²SCAN", "inverted": "DD-r²SCAN and HISS"}, "range_of_λ_among_the_hybrids_as_percent_of_its_mean": 13}, "atoms_in_HSE06": {"orbital_that_takes_the_carrier": "By Löwdin's projections at x = 0.5 and one k-point, which can make like atoms differ, it has 52% on N1 (mostly p) and 19% on O1 (mostly p), and 1% on the half of the atoms that is furthest from the defect.", "bonds_and_near_distances_that_change_most_Å_from_+3_to_+2": ["In2–N1 2.645 → 2.293", "O1–In3 2.671 → 2.424", "O1–N1 1.362 → 1.524", "O7–In2 2.128 → 2.211", "In1–N1 2.359 → 2.281", "In4–O6 2.215 → 2.152"], "columns": "atom | place at x = 0, in Å from the defect's middle | move to x = 1, in Å | moments at x = 0 and 1, in μB | Bader charges likewise", "nearest_atoms": ["Hf1 | 0.31 -0.99 -0.18 | -0.02 0.13 0.01 | 0.02 0.00 | 2.65 2.65", "N1 | -0.31 0.99 0.18 | 0.02 0.05 0.19 | 0.56 0.00 | -0.56 -0.96", "O1 | 0.70 1.00 -0.73 | 0.13 0.08 0.06 | 0.25 0.00 | -0.82 -0.95", "O2 | -0.88 -1.83 1.26 | 0.00 0.02 -0.01 | 0.00 0.00 | -1.34 -1.34", "O3 | 1.87 -1.46 1.08 | -0.02 0.00 0.01 | 0.00 0.00 | -1.35 -1.35", "O4 | -1.21 -1.49 -1.48 | 0.01 0.02 0.00 | 0.01 0.00 | -1.34 -1.35", "O5 | 1.53 -1.77 -1.66 | -0.01 0.04 0.01 | 0.00 0.00 | -1.35 -1.35", "In1 | -2.23 2.29 -0.25 | 0.09 -0.08 -0.01 | 0.02 0.00 | 1.96 1.94", "In2 | 0.06 2.34 2.42 | -0.01 -0.10 -0.13 | 0.03 0.00 | 1.95 1.94", "O6 | 1.56 3.21 1.22 | 0.01 0.07 0.02 | 0.01 0.00 | -1.29 -1.30", "In3 | 2.96 2.32 -0.16 | -0.08 -0.04 0.02 | 0.01 0.00 | 1.96 1.97", "O7 | -0.80 3.57 3.94 | 0.02 -0.04 -0.05 | 0.00 0.00 | -1.30 -1.31", "In4 | 2.89 4.78 2.02 | 0.00 0.00 0.00 | 0.00 0.00 | 1.98 1.98"]}, "curves_in_HSE06": {"columns": "x | Q in u½Å | the cell's energy in eV above its own minimum, of Hf_In–N_O(+3) | of Hf_In–N_O(+2). Brackets mark a point that the curve leaves out, as one charge's electrons are changing their state there or before it, and a dash one that wasn't obtained.", "points": ["-1.40 | -4.79 | 2.630 | –", "-1.06 | -3.63 | 1.424 | –", "-0.72 | -2.47 | 0.620 | (2.898)", "-0.37 | -1.27 | 0.155 | 2.006", "0.00 | 0.00 | 0.000 | 1.094", "0.25 | 0.85 | 0.065 | 0.623", "0.50 | 1.71 | 0.251 | 0.281", "0.75 | 2.56 | 0.544 | 0.072", "1.00 | 3.42 | 0.931 | 0.000", "1.35 | 4.61 | (1.574) | 0.155", "1.68 | 5.75 | (2.102) | 0.627", "2.00 | 6.82 | – | 1.438", "2.29 | 7.83 | – | 2.651"]}, "host_crystal": {"primitive_cell_Å": ["5.0785 5.0785 5.0785", "5.0785 -5.0785 -5.0785", "-5.0785 5.0785 -5.0785"], "supercell_matrix": [[-1, 1, 0], [-1, -1, -2], [-1, -2, -1]], "nearest_image_Å": 14.4, "means_over_directions_in_r²SCAN": {"optical_permittivity": 4.31, "static_permittivity": 10.5, "mean_longitudinal_optical_phonon_meV": 70}, "masses_of_one_band_and_valley_in_HSE06": {"electron": {"density_of_states": 0.22, "harmonic_mean": 0.22}, "hole": {"density_of_states": 5.0, "harmonic_mean": 4.4}}}, "notes_on_the_results": {"notes_with_values_in_HSE06_unless_they_name_another_method": ["This Hf_In–N_O(+3) lies 0.05 eV above the lowest that was found at that charge. The level between the two charges' lowest states is at 0.95 eV from the valence band's edge.", "In the search for starts this pair at +3 and +2 lay above its separated parts at every Fermi level, so there it isn't bound, and would last only while they can't move.", "When the lowest Hf_In–N_O(+3) was given an electron, it relaxed to a state 0.31 eV above the lowest Hf_In–N_O(+2)."]}, "run_times": ["HSE06 relaxation and search for lower electronic states in our DFT code, 4 runs (160 atoms): 25 to 38 s each on one H100.", "HSE06 in our DFT code: both charges' relaxations, the points of both curves, and the searches for lower electronic states (160 atoms): 251 s on one H100.", "HSE06 relaxation of the perfect supercell, and band edges in the primitive cell, in our DFT code (160 atoms): 18 s on one H200.", "HSE06 electron–phonon couplings with the band edges in our DFT code (160 atoms): 240 s on one H100.", "DD-r²SCAN in our DFT code: both charges' relaxations, the points of both curves, and the searches for lower electronic states (160 atoms): 335 s on one H100.", "DD-r²SCAN relaxation of the perfect supercell, and band edges in the primitive cell, in our DFT code (160 atoms): 17 s on one H100.", "HISS in our DFT code: both charges' relaxations, the points of both curves, and the searches for lower electronic states (160 atoms): 324 s on one H100.", "HISS relaxation of the perfect supercell, and band edges in the primitive cell, in our DFT code (160 atoms): 38 s on one H200.", "r²SCAN in our DFT code: both charges' relaxations, the points of both curves, and the searches for lower electronic states (160 atoms): 909 s on 32 vCPUs (Intel Xeon 6975P-C).", "r²SCAN relaxation of the perfect supercell, and band edges in the primitive cell, in our DFT code (160 atoms): 28 s on 32 vCPUs (AMD EPYC)."]}